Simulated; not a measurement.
{"formula": "CmVS3", "space_group": "Pnma", "property": "electric field gradients and quadrupole couplings", "method": {"name": "r²SCAN", "program": "dft", "known_error": "In our tests on 74 crystals, none a known magnet or with a U, 83 quadrupole couplings lay typically 10% from the measured ones, but small ones can be far off, and in four salts with nearly degenerate d orbitals Fe's Mössbauer splittings were mostly 1.6 to 3 times too large."}, "notes": ["The gradients are for atoms at rest. Vzz is the tensor's principal value of largest size. A coupling is the size of eQVzz/h, for the isotope's tabulated quadrupole moment Q (Stone, IAEA, INDC(NDS)-0833, 2021). A site's number counts its element's sites in the structure's order.", "Spin–orbit coupling is left out, which can move the gradients at and beside Cm. In our tests it moved some heavy elements' by next to nothing, and Bi's in Bi₂Se₃ by over half.", "The gradients are those of the magnetic state, whose order, uneven filling of the orbitals or slight distortion can give a site a gradient or an asymmetry that the structure's symmetry forbids. Where it makes a site's atoms differ, the largest is given. An NQR line leaves out the hyperfine field of that order, which would split it.", "The remaining notes are on the crystal's structure and ground state.", "Nearly all the compounds of Cm from which the hull is built are copies of like elements' compounds, so a missing competing phase is likelier than usual.", "r²SCAN can choose the wrong magnetic order, or give one to a crystal that really has none."], "caution": "The crystal's structure or ground state is in some doubt; see the notes after the results.", "structure": {"cell": {"a": 7.7, "b": 3.759, "c": 13.029}, "sites": [["Cm", "4c", 0.0816, 0.25, 0.1688], ["V", "4c", 0.3582, 0.25, 0.9547], ["S", "4c", 0.1997, 0.25, 0.7907], ["S", "4c", 0.3357, 0.25, 0.5071], ["S", "4c", 0.4774, 0.25, 0.1154]], "relaxed_in": "r²SCAN", "starting_structure": "a guess, made by putting other elements into another crystal's structure, with its cell estimated from like compounds, by learned potentials and a fit to DFT's volumes"}, "values": {"sites": {"Cm": {"Vzz_1e21_V_per_m2": null}, "V": {"Vzz_1e21_V_per_m2": 1.47, "asymmetry": 0.49, "Vzz_axis": "at 22° to its shortest bond (to S)", "isotope": "51V", "quadrupole_coupling_size_MHz": 1.85, "highest_NQR_line_MHz": 0.388}, "S1": {"Vzz_1e21_V_per_m2": -2.56, "asymmetry": 0.65, "isotope": "33S", "quadrupole_coupling_size_MHz": 4.3, "highest_NQR_line_MHz": 2.3}, "S2": {"Vzz_1e21_V_per_m2": -4.12, "asymmetry": 0.38, "isotope": "33S", "quadrupole_coupling_size_MHz": 6.91, "highest_NQR_line_MHz": 3.54}, "S3": {"Vzz_1e21_V_per_m2": -2.23, "asymmetry": 0.01, "isotope": "33S", "quadrupole_coupling_size_MHz": 3.75, "highest_NQR_line_MHz": 1.87}}}, "ground_state": {"method": "r²SCAN", "program": "dft", "energy_above_hull_meV_per_atom": 17, "magnetic_order": "ferrimagnetic"}, "notes_on_the_results": {"notes": ["In 10²¹ V/m², Vzz comes out as −3.29 (asymmetry 0.43) at Cm. That isn't given as a value, since the f shell may be partly filled, and this calculation can't be relied on for which of its orbitals are filled.", "By Löwdin's projections, V's d orbitals hold 3.69 electrons, and dxy + dx²−y² − (dxz + dyz)/2 − dz² is +0.18, with z along the axis of Vzz. These counts move charge from anions to cations, so they compare only between sites with like neighbours, and to about 0.03 electron. A positive imbalance makes Vzz more positive, but uneven p orbitals, which aren't counted, often outweigh it.", "The remaining notes are on the crystal's structure and ground state.", "Without a U, the gap in r²SCAN of a compound with moments on an open d shell can be several times too narrow."]}, "run_times": {"this_property": ["r²SCAN single point with electric field gradients (20 atoms, 120 k-points, spin-polarised): 22 s on 16 vCPUs (AMD EPYC).", "r²SCAN single point (20 atoms, 120 k-points, spin-polarised): 26 s on 16 vCPUs (AMD EPYC).", "Together these used 13 vCPU-minutes."]}}